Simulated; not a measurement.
{"formula": "TaVS", "space_group": "P2_1/c", "property": "relaxed structure and formation energy", "method": {"name": "r²SCAN", "program": "dft", "known_error": "On compounds other than oxides and halides in our tests, it missed measured formation enthalpies by 0.06 eV per atom and volumes by 1.6% on average. Its competing phases and elements may have used any of our builds. Put on one zero, their energies agreed within 0.13 meV per atom in nine of ten, but about one magnetic run in fifty ended in another state."}, "notes": ["A learned potential took the relaxation's first steps, and DFT finished it. No distortion of lower symmetry was looked for, except any that an order of spins or orbitals brings, so the crystal may be unstable against one.", "The values with spin–orbit coupling rest on a further run, with no atom moved. All the others leave it out.", "The hull is built from a list of measured and predicted phases of these elements, in the same method. Most of those were relaxed by a learned potential and then loosely by DFT, which in a few left the potential's cell as it was.", "In our tests the cohesive energies of 22 transition metals missed by 0.4 eV per atom on average, and a compound carries its elements' errors in proportion.", "The states at the Fermi level are averaged over about 0.1 eV.", "The formation energy is relative to bcc Ta, bcc V and orthorhombic S₈.", "Our list of phases has no other structure of this formula, so none was compared."], "values": {"formation_energy_eV_per_atom": -0.675, "energy_above_hull_meV_per_atom": 208, "cohesive_energy_eV_per_atom": 5.87, "band_gap_eV": 0.0, "states_at_fermi_level_per_eV_per_atom": 0.51, "unenhanced_sommerfeld_coefficient_mJ_per_K2_per_mol_of_atoms": 1.2, "density_g_per_cm3": 9.98, "volume_Å3_per_atom": 14.64, "magnetic_order": "none", "formation_energy_with_spin_orbit_eV_per_atom": -0.675, "band_gap_with_spin_orbit_eV": 0.0, "states_at_fermi_level_with_spin_orbit_per_eV_per_atom": 0.51, "dimensions_of_bonding": 3, "is_polar": false, "nearest_neighbours_Å": {"V–S": 2.32, "Ta–S": 2.45}, "neighbours": {"Ta": "3 S (2 at 2.45 and 1 at 2.68 Å), 5 V at 2.79 to 3.18 Å and 6 Ta at 3.00 to 3.17 Å", "V": "4 S (2 at 2.32 and 2 at 2.33 Å), 5 Ta at 2.79 to 3.18 Å and 4 V (1 at 2.84, 1 at 2.85 and 2 at 3.17 Å)", "S": "4 V (2 at 2.32 and 2 at 2.33 Å) and 3 Ta (2 at 2.45 and 1 at 2.68 Å)"}, "lowest_mixture_of_other_formulas": [{"formula": "VS", "space_group": "P6_3/mmc", "share_of_atoms": 0.667, "formation_energy_eV_per_atom": -1.319, "structure_is_from": "the Materials Project"}, {"formula": "Ta", "space_group": "P-42_1m", "share_of_atoms": 0.333, "formation_energy_eV_per_atom": -0.01, "lies_below_the_elements_reference": true, "structure_is_from": "the Materials Project"}], "energy_above_that_mixture_meV_per_atom": 208}, "structure": {"cell": {"a": 5.647, "b": 5.11, "c": 6.343, "beta": 106.38}, "sites": [["Ta", "4e", 0.0396, 0.2467, 0.3866], ["V", "4e", 0.3843, 0.7496, 0.471], ["S", "4e", 0.3444, 0.0784, 0.2113]], "relaxed_in": "r²SCAN", "before_relaxation": {"source": "a calculated one from the Alexandria database", "space_group": "P2_1/c", "cell": {"a": 5.675, "b": 5.112, "c": 6.389, "beta": 106.48}, "sites": [["Ta", "4e", 0.0405, 0.2454, 0.3868], ["V", "4e", 0.3849, 0.7496, 0.4709], ["S", "4e", 0.3438, 0.0787, 0.2109]]}}, "notes_on_the_results": {"notes": ["Through its 3 S, Ta shares edges with 1 Ta and 1 V, and corners with 4 Ta (Ta–S–Ta 73 to 81°) and 10 V. Through its 4 S, V shares edges with 1 Ta and 4 V, and corners with 10 Ta and 4 V (V–S–V 133°).", "No lower state came from starting with parallel or opposed spins."]}, "run_times": {"relaxation_and_ground_state": ["The learned potential PET-OMat, first guess at the structure, which DFT may not use (12 atoms): 8 s on 4 vCPUs (AMD EPYC).", "r²SCAN single point, 3 runs (12 atoms): from 14 s (200 k-points, light settings) to 17 s (60 k-points, spin-polarised) on 4 vCPUs (AMD EPYC), summing to 46 s.", "r²SCAN single point, 9 runs: from 9 s (12 atoms, 200 k-points, spin-polarised, light settings) to 21 s (24 atoms, 96 k-points, spin-polarised, light settings) on 16 vCPUs (AMD EPYC), summing to 2.2 min.", "r²SCAN relaxation, 2 runs (12 atoms): 12 s (240 k-points, 6 steps) and 17 s (504 k-points, 3 steps) on 16 vCPUs (AMD EPYC).", "r²SCAN single point with band energies (12 atoms, 240 k-points, bands at 353 k-points): 16 s on 16 vCPUs (AMD EPYC).", "r²SCAN single point with density of states (12 atoms, 120 k-points, 960-point k-mesh for the density of states): 11 s on 16 vCPUs (AMD EPYC).", "r²SCAN+SOC single point with density of states (12 atoms, 120 k-points, 960-point k-mesh for the density of states): 37 s on 16 vCPUs (AMD EPYC).", "Together these used 64 vCPU-minutes."]}}